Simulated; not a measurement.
{"formula": "SrMgP3O2N5", "space_group": "P2_1/c", "property": "point defect", "of": {"defect": "C on N's site", "site": ["N", "4e", 0.3243, 0.0239, 0.6971]}, "method": {"name": "HSE06 supercell at one k-point, with the atoms held where r²SCAN left them after a search in PBEsol, and corrected for its size", "program": "VASP 6.6.1, with our DFT code for the band gap and the permittivities, and pydefect 0.10.1 for the correction"}, "notes": ["Charges from +1 to −1 were calculated, in a supercell of 96 atoms whose images lie 9.6 Å apart. There, at one mean-value k-point, away from Γ, VASP relaxed eleven defect structures with PBEsol, and then, with r²SCAN, the best at each charge that the defect held. A relaxation stops, often at its first step in the second functional, once it is predicted to gain under 4 meV more in the first or 8 meV in the second, and that gain is counted. One that runs out of steps may have up to 50 meV left. The size correction (after Kumagai and Oba) uses a static permittivity of 9.3 to 10.6 by axis. Of three sites it is on the one that is lowest at a charge of −1, by 0.04 and 0.11 eV in PBEsol. Its other charges were started only there, and on another site its levels may differ. Of the five sites that N has, only three were calculated.", "Only the nearest neighbours are listed, so longer bonds may be left out.", "The remaining notes are on the crystal's structure and ground state.", "The gap in r²SCAN is typically 20 to 30% too narrow, by our tests."], "caution": "Some of these results are doubtful; see the notes after them.", "structure": {"cell": {"a": 6.942, "b": 6.622, "c": 13.954, "beta": 118.42}, "sites": [["Sr", "4e", 0.0188, 0.2457, 0.3935], ["Mg", "4e", 0.4797, 0.0065, 0.115], ["P", "4e", 0.2242, 0.2406, 0.7102], ["P", "4e", 0.2408, 0.7245, 0.9116], ["P", "4e", 0.4366, 0.5172, 0.1195], ["O", "4e", 0.2125, 0.0917, 0.1298], ["O", "4e", 0.2788, 0.55, 0.4502], ["N", "4e", 0.0142, 0.6997, 0.7992], ["N", "4e", 0.2295, 0.5822, 0.0029], ["N", "4e", 0.3243, 0.0239, 0.6971], ["N", "4e", 0.3911, 0.2046, 0.3381], ["N", "4e", 0.4478, 0.6889, 0.8898]], "relaxed_in": "r²SCAN", "starting_structure": "a calculated one from the Materials Project"}, "values": {"host_band_gap_eV": 5.62, "stable_charges": [1, 0, -1], "transition_levels": [{"charges": "+1/0", "above_valence_band_eV": 0.5, "below_conduction_band_eV": 5.11}, {"charges": "0/-1", "above_valence_band_eV": 2.08, "below_conduction_band_eV": 3.54}]}, "ground_state": {"method": "r²SCAN", "program": "our DFT code", "energy_above_hull_meV_per_atom": 0, "magnetic_order": "none"}, "notes_on_the_results": {"notes": ["VASP then ran HSE06 on three of the defect's structures and on the perfect cell, with the atoms held. Those are the states that were stable in r²SCAN or might become so, and the hybrid hasn't tested any other charge. The valence-band top is the perfect cell's highest level, moved by r²SCAN's step from its k-point to the true top, and the gap of 5.6 eV is HSE06's by our DFT code.", "As the Fermi level rises through the gap, the defect's charge goes from +1 to 0, then −1. (+1/0) lies 0.50 eV above the valence-band top and 5.11 eV below the conduction-band bottom. (0/−1) lies 2.08 eV above the valence-band top and 3.54 eV below the conduction-band bottom.", "Counting from the valence-band top, the study from r²SCAN's energies, in the same gap, has (+1/0) at 0.68 eV; (0/−1) at 2.21 eV.", "At a charge of −1, it has 2 P at 1.67 Å and 1 Mg at 2.21 Å, where N had 2 P at 1.64 Å and 1 Mg at 2.32 Å. At a charge of 0, with one unpaired electron and 63% of the atoms' spin on one C, it has 2 P at 1.72 Å and 1 Mg at 2.31 Å, where N had 2 P at 1.64 Å and 1 Mg at 2.32 Å. At a charge of +1, it has 2 P at 1.73 Å and 1 Mg at 2.37 Å, where N had 2 P at 1.64 Å and 1 Mg at 2.32 Å.", "HSE06 often makes so wide a gap too narrow, by a few tenths of an eV or, in the widest, by over 2 eV, so levels may lie further from one edge or both than is given, and one just inside the true gap may be missed."], "on_the_method": {"known_error": "Only two deep acceptors' levels were checked, which were 0.06 and 0.13 eV deeper than measured."}}, "run_times": {"this_property": ["Our DFT code, r²SCAN single point (48 atoms, 18 k-points): 12 s on 16 vCPUs (Intel Xeon).", "Our DFT code, HSE06 single point with band energies (48 atoms, 8 k-points, bands at 1 k-point): 92 s on 16 vCPUs (AMD EPYC).", "Our DFT code, r²SCAN single point with band energies (48 atoms, 36 k-points, bands at 4 k-points): 18 s on 16 vCPUs (Intel Xeon).", "Our DFT code, r²SCAN DFPT Γ-point phonons, permittivity and Born charges with their ground state (48 atoms, 18 k-points, further k-points of its own for the field's response): 2.3 min on 16 vCPUs (AMD EPYC).", "pydefect, finite-size charge corrections, 12 runs: 2 to 4 s each on 4 vCPUs (AMD EPYC), summing to 28 s.", "Its runs, timed or not, include those on the perfect crystal, and the semilocal search for the defect's structures."]}}